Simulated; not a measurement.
{"formula": "ReO2Cl3", "space_group": "Pnnm", "property": "relaxed structure and formation energy", "method": {"name": "r²SCAN+rVV10", "program": "our DFT code", "known_error": "On crystals of molecules or chains in our tests, it missed measured formation enthalpies by 0.07 eV per atom and volumes by 3% on average. Its competing phases and elements may have used any of our builds. Put on one zero, their energies agreed within 0.13 meV per atom in nine of ten, but about one magnetic run in fifty ended in another state."}, "notes": ["A learned potential took the relaxation's first steps, and DFT finished it. No distortion of lower symmetry was looked for, except any that an order of spins or orbitals brings, so the crystal may be unstable against one.", "The values with spin–orbit coupling rest on a further run, with no atom moved. All the others leave it out. In our tests on six compounds, our DFT code and VASP differed by 0.01 eV per atom on average in the coupling's effect on the formation energy.", "The hull is built from a list of measured and predicted phases of these elements, in the same method. Most of those were relaxed by a learned potential and then loosely by DFT, which in a few left the potential's cell as it was.", "In our tests the cohesive energies of 22 transition metals missed by 0.4 eV per atom on average, and a compound carries its elements' errors in proportion.", "The cohesive energy is relative to free atoms, and not to free molecules.", "A label such as Cl1 counts that element's sites, in the structure's order.", "The formation energy is relative to hcp Re, O₂ molecules and Cl₂ molecules.", "Our list of phases has no other structure of this formula, so none was compared.", "In a crystal of molecules, the gap in r²SCAN+rVV10 was typically 35 to 45% narrower than by G₀W₀ in our tests."], "values": {"formation_energy_eV_per_atom": -1.168, "energy_above_hull_meV_per_atom": 2, "cohesive_energy_eV_per_atom": 4.11, "band_gap_eV": 2.16, "gap_is_direct": false, "least_direct_gap_eV": 2.19, "density_g_per_cm3": 4.38, "volume_Å3_per_atom": 20.51, "magnetic_order": "none", "formation_energy_with_spin_orbit_eV_per_atom": -1.155, "band_gap_with_spin_orbit_eV": 2.11, "least_direct_gap_with_spin_orbit_eV": 2.14, "dimensions_of_bonding": 0, "is_polar": false, "nearest_neighbours_Å": {"Re–O": 1.68, "Re–Cl": 2.27}, "neighbours": {"Re": "2 O at 1.68 Å (105° apart) and 4 Cl (2 at 2.27 and 2 at 2.61 Å) [ReO₂Cl₄ octahedron, uneven bonds, angles 77 to 105°]", "O": "1 Re at 1.68 Å", "Cl1": "2 Re at 2.61 Å (103° apart)", "Cl2": "1 Re at 2.27 Å", "Cl3": "1 Re at 2.27 Å"}, "lowest_mixture_of_other_formulas": [{"formula": "Re2O3Cl7", "space_group": "P2_1/c", "share_of_atoms": 0.667, "formation_energy_eV_per_atom": -1.128, "structure_is_from": "the Materials Project"}, {"formula": "ReO3Cl", "space_group": "P2_1/c", "share_of_atoms": 0.278, "formation_energy_eV_per_atom": -1.463, "structure_is_from": "the Materials Project"}, {"formula": "Cl2", "space_group": "Cmce", "share_of_atoms": 0.056, "formation_energy_eV_per_atom": -0.207, "structure_is_from": "the Materials Project"}], "energy_above_that_mixture_meV_per_atom": 2}, "structure": {"cell": {"a": 8.002, "b": 8.091, "c": 7.603}, "sites": [["Re", "4g", 0.0726, 0.2428, 0], ["O", "8h", 0.1071, 0.3645, 0.1756], ["Cl", "4e", 0, 0, 0.2131], ["Cl", "4g", 0.2094, 0.7234, 0], ["Cl", "4g", 0.3288, 0.1231, 0]], "relaxed_in": "r²SCAN+rVV10", "before_relaxation": {"source": "a calculated one from the Materials Project", "space_group": "Pnnm", "cell": {"a": 8.18, "b": 8.271, "c": 7.893}, "sites": [["Re", "4g", 0.0709, 0.2387, 0], ["O", "8h", 0.1051, 0.3588, 0.1709], ["Cl", "4e", 0, 0, 0.2048], ["Cl", "4g", 0.2057, 0.7283, 0], ["Cl", "4g", 0.322, 0.1205, 0]]}}, "notes_on_the_results": {"notes": ["Through its 2 O and 4 Cl, Re shares an edge with 1 Re.", "The strongest bonds, judged by their lengths, form separate Re₂O₄Cl₆ groups, and the shortest contact between those is O–O at 2.78 Å.", "No moments survive from a start with parallel spins.", "The band gap is indirect, from Γ to the zone-boundary point k = (0.5, 0.5, 0.5). The least direct gap lies at Γ. Here k is in the reciprocal axes of the conventional cell."]}, "run_times": {"relaxation_and_ground_state": ["Our DFT code, r²SCAN+rVV10 single point (24 atoms, 3×3×3 k-mesh, spin-polarised): 9 s on 16 vCPUs (AMD EPYC).", "Our DFT code, r²SCAN+rVV10 single point (24 atoms, 3×3×3 k-mesh): 11 s on 4 vCPUs (AMD EPYC).", "Our DFT code, r²SCAN+rVV10 relaxation, 2 runs (24 atoms): 12 s (96 k-points, 2 steps) and 16 s (3×3×3 k-mesh, 9 steps) on 16 vCPUs (AMD EPYC).", "Our DFT code, r²SCAN+rVV10 single point with band energies, 2 runs (24 atoms, 3×3×3 k-mesh): 11 s (bands at 28 k-points) and 13 s (bands at 55 k-points) on 16 vCPUs (AMD EPYC).", "Our DFT code, r²SCAN+rVV10+SOC single point with band energies (24 atoms, 3×3×3 k-mesh, bands at 13 k-points): 18 s on 16 vCPUs (AMD EPYC).", "Together these used 22 vCPU-minutes."]}}